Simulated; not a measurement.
{"formula": "La3BiSe2", "space_group": "P-3m1", "property": "relaxed structure and formation energy", "method": {"name": "r²SCAN+rVV10", "program": "dft"}, "notes": ["A learned potential took the relaxation's first steps, and DFT finished it. No distortion of lower symmetry was looked for, except any that an order of spins or orbitals brings, so the crystal may be unstable against one.", "The values with spin–orbit coupling rest on a further run, with no atom moved. All the others leave it out.", "The hull is built from a list of measured and predicted phases of these elements, in the same method. Most of those were relaxed by a learned potential and then loosely by DFT, which in a few left the potential's cell as it was.", "Without spin–orbit coupling, which lowers free atoms of Tl, Pb, Bi and Po, the cohesive energy is too high.", "The states at the Fermi level are averaged over about 0.1 eV.", "A label such as La1 counts that element's sites, in the structure's order.", "The formation energy is relative to double hcp La, rhombohedral Bi and trigonal Se.", "Our list of phases has no other structure of this formula, so none was compared."], "values": {"formation_energy_eV_per_atom": -1.93, "energy_above_hull_meV_per_atom": 21, "cohesive_energy_eV_per_atom": 5.37, "band_gap_eV": 0.0, "states_at_fermi_level_per_eV_per_atom": 0.46, "unenhanced_sommerfeld_coefficient_mJ_per_K2_per_mol_of_atoms": 1.07, "density_g_per_cm3": 7.06, "volume_Å3_per_atom": 30.71, "magnetic_order": "none", "formation_energy_with_spin_orbit_eV_per_atom": -1.926, "band_gap_with_spin_orbit_eV": 0.0, "states_at_fermi_level_with_spin_orbit_per_eV_per_atom": 0.46, "dimensions_of_bonding": 3, "is_polar": false, "nearest_neighbours_Å": {"La–Se": 3.08, "La–Bi": 3.24}, "neighbours": {"La1": "6 Se at 3.08 Å [LaSe₆ octahedron]", "La2": "3 Se at 3.08 Å and 3 Bi at 3.24 Å", "Bi": "6 La at 3.24 Å [octahedron, angles 86 to 94°]", "Se": "6 La at 3.08 Å [SeLa₆ octahedron]"}, "lowest_mixture_of_other_formulas": [{"formula": "LaSe", "space_group": "Fm-3m", "share_of_atoms": 0.667, "formation_energy_eV_per_atom": -2.274, "structure_is_from": "the Materials Project"}, {"formula": "LaBi", "space_group": "Fm-3m", "share_of_atoms": 0.333, "formation_energy_eV_per_atom": -1.305, "structure_is_from": "the Materials Project"}], "energy_above_that_mixture_meV_per_atom": 21}, "structure": {"cell": {"a": 4.439, "c": 10.797}, "sites": [["La", "1a", 0, 0, 0], ["La", "2d", "1/3", "2/3", 0.316], ["Bi", "1b", 0, 0, 0.5], ["Se", "2d", "1/3", "2/3", 0.8425]], "relaxed_in": "r²SCAN+rVV10", "before_relaxation": {"source": "a calculated one from the Open Quantum Materials Database", "space_group": "P-3m1", "cell": {"a": 4.44, "c": 10.855}, "sites": [["La", "1a", 0, 0, 0], ["La", "2d", "1/3", "2/3", 0.3143], ["Bi", "1b", 0, 0, 0.5], ["Se", "2d", "1/3", "2/3", 0.8427]]}}, "notes_on_the_results": {"notes": ["Through its 6 Se, La1 shares edges with 12 La, and corners with 6 La (La–Se–La 180°). Through its 3 Se, La2 shares edges with 3 La, and corners with 9 La (La–Se–La 92 to 180°). That count leaves out Bi.", "The relaxed crystal is itself among the listed phases, one from OQMD.", "No lower state came from starting with parallel or opposed spins."], "on_the_method": {"known_error": "On compounds with a large volume per atom in our tests, it missed measured formation enthalpies by 0.06 eV per atom and volumes by 1.7% on average. Its competing phases and elements may have used any of our builds. Put on one zero, their energies agreed within 0.13 meV per atom in nine of ten, but about one magnetic run in fifty ended in another state."}}, "run_times": {"relaxation_and_ground_state": ["The learned potential PET-MAD, first guess at the structure, which DFT may not use (6 atoms): 12 s on 4 vCPUs (AMD EPYC).", "r²SCAN+rVV10 single point, 7 runs (6 atoms): from 5 s (243 k-points, light settings) to 13 s (243 k-points, spin-polarised, light settings) on 4 vCPUs, summing to 57 s.", "r²SCAN+rVV10 single point, 3 runs (12 atoms, 128 k-points, spin-polarised, light settings): 7 to 19 s each on 16 vCPUs, summing to 37 s.", "r²SCAN+rVV10 relaxation, 2 runs (6 atoms): 8 s (243 k-points, 5 steps) and 11 s (605 k-points, 4 steps) on 16 vCPUs (AMD EPYC).", "r²SCAN+rVV10 single point with band energies (6 atoms, 243 k-points, bands at 139 k-points): 8 s on 16 vCPUs (AMD EPYC).", "r²SCAN+rVV10 single point with density of states (6 atoms, 144 k-points, 1,152-point k-mesh for the density of states): 7 s on 16 vCPUs (AMD EPYC).", "r²SCAN+rVV10+SOC single point with density of states (6 atoms, 144 k-points, 1,152-point k-mesh for the density of states): 24 s on 16 vCPUs (AMD EPYC).", "Together these used 30 vCPU-minutes."]}}